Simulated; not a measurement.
{"formula": "Ca3MgAu2", "space_group": "Immm", "property": "relaxed structure and formation energy", "method": {"name": "r²SCAN", "program": "dft", "known_error": "On alloys and other crystals with few anions or none in our tests, it missed measured formation enthalpies by 0.05 eV per atom and volumes by 1.5% on average. Its competing phases and elements may have used any of our builds. Put on one zero, their energies agreed within 0.13 meV per atom in nine of ten, but about one magnetic run in fifty ended in another state."}, "notes": ["A learned potential took the relaxation's first steps, and DFT finished it. No distortion of lower symmetry was looked for, except any that an order of spins or orbitals brings, so the crystal may be unstable against one.", "The values with spin–orbit coupling rest on a further run, with no atom moved. All the others leave it out.", "The hull is built from a list of measured and predicted phases of these elements, in the same method. Most of those were relaxed by a learned potential and then loosely by DFT, which in a few left the potential's cell as it was.", "In our tests the cohesive energies of 22 transition metals missed by 0.4 eV per atom on average, and a compound carries its elements' errors in proportion.", "The states at the Fermi level are averaged over about 0.1 eV.", "A label such as Ca1 counts that element's sites, in the structure's order.", "The formation energy is relative to fcc Ca, hcp Mg and fcc Au.", "Our list of phases has no other structure of this formula, so none was compared."], "values": {"formation_energy_eV_per_atom": -0.608, "energy_above_hull_meV_per_atom": 58, "cohesive_energy_eV_per_atom": 3.08, "band_gap_eV": 0.0, "states_at_fermi_level_per_eV_per_atom": 0.56, "unenhanced_sommerfeld_coefficient_mJ_per_K2_per_mol_of_atoms": 1.31, "density_g_per_cm3": 5.65, "volume_Å3_per_atom": 26.39, "magnetic_order": "none", "formation_energy_with_spin_orbit_eV_per_atom": -0.617, "band_gap_with_spin_orbit_eV": 0.0, "states_at_fermi_level_with_spin_orbit_per_eV_per_atom": 0.58, "dimensions_of_bonding": 3, "is_polar": false, "nearest_neighbours_Å": {"Ca–Au": 2.98, "Mg–Au": 3.09}, "neighbours": {"Ca1": "4 Au at 2.98 Å, 4 Mg at 3.15 Å and 4 Ca at 3.67 Å [cuboctahedron]", "Ca2": "5 Au (1 at 3.08 and 4 at 3.25 Å), 2 Mg at 3.58 Å and 6 Ca (2 at 3.67 and 4 at 3.89 Å)", "Mg": "4 Au at 3.09 Å and 8 Ca (4 at 3.15 and 4 at 3.58 Å) [distorted cuboctahedron]", "Au": "7 Ca (2 at 2.98, 1 at 3.08 and 4 at 3.25 Å) and 2 Mg at 3.09 Å"}, "lowest_mixture_of_other_formulas": [{"formula": "CaMgAu", "space_group": "Pnma", "share_of_atoms": 0.5, "formation_energy_eV_per_atom": -0.685, "structure_is_from": "OQMD"}, {"formula": "Ca5Au3", "space_group": "I4/mcm", "share_of_atoms": 0.267, "formation_energy_eV_per_atom": -0.71, "structure_is_from": "the Materials Project"}, {"formula": "Ca5Au2", "space_group": "C2/c", "share_of_atoms": 0.233, "formation_energy_eV_per_atom": -0.573, "structure_is_from": "the Materials Project"}], "energy_above_that_mixture_meV_per_atom": 58}, "structure": {"cell": {"a": 4.307, "b": 4.587, "c": 16.028}, "sites": [["Ca", "2a", 0, 0, 0], ["Ca", "4j", 0.5, 0, 0.3213], ["Mg", "2c", 0.5, 0.5, 0], ["Au", "4j", 0.5, 0, 0.1288]], "relaxed_in": "r²SCAN", "before_relaxation": {"source": "a calculated one from the Alexandria database", "space_group": "Immm", "cell": {"a": 4.408, "b": 4.526, "c": 16.143}, "sites": [["Ca", "2a", 0, 0, 0], ["Ca", "4j", 0.5, 0, 0.3209], ["Mg", "2c", 0.5, 0.5, 0], ["Au", "4j", 0.5, 0, 0.1283]]}}, "notes_on_the_results": {"notes": ["No lower state came from starting with parallel spins."]}, "run_times": {"relaxation_and_ground_state": ["The learned potential PET-MAD, first guess at the structure, which DFT may not use (6 atoms): 16 s on 4 vCPUs (AMD EPYC).", "r²SCAN single point, 5 runs (6 atoms): from 8 s (240 k-points, light settings) to 18 s (576 k-points) on 4 vCPUs (AMD EPYC), summing to 61 s.", "r²SCAN relaxation (6 atoms, 243 k-points, 5 steps): 21 s on 4 vCPUs (AMD EPYC).", "r²SCAN single point with band energies (6 atoms, 320 k-points, bands at 229 k-points): 12 s on 16 vCPUs (AMD EPYC).", "r²SCAN single point with density of states (6 atoms, 147 k-points, 1,176-point k-mesh for the density of states): 22 s on 4 vCPUs (AMD EPYC).", "r²SCAN+SOC single point with density of states (6 atoms, 147 k-points, 1,176-point k-mesh for the density of states): 21 s on 16 vCPUs (AMD EPYC).", "Together these used 17 vCPU-minutes."]}}